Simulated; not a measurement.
{"material": "amorphous SiO₂/largely crystalline HfO₂ with an oxide layer of 50% Li and 50% Ta", "family": "dipole layers between amorphous silica and largely crystalline hafnia", "design": {"dopant": "Li", "codopant": "Ta", "share": 50}, "added_cations_1e14_per_cm2": {"Li": 3.63, "Ta": 3.63}, "method": "Learned potentials made this structure. NEP89 quenched the two films, and PET-MAD relaxed them, and then, with every mass set to 25 u, melted the middle of the stack at 5000 K, held it at 3200 K for 4.5 ps, cooled it to 1400 K in 9 ps and then to 100 K, and relaxed it. r²SCAN at 500 eV (PAW, Γ point, dipole correction) then relaxed it for up to 12 steps, towards 0.12 eV/Å. Atoms tagged 0 stayed where the potentials put them, and those tagged 2 moved as one body. The undoped stacks' and crystalline oxides' values were calculated beforehand in the DFT code, with the same PAW files. A threshold shift is the vacuum step of a blank, which is the same stack with a layer of HfO₂, less this stack's.", "check_against_measurements": "This method missed its check: for six elements, differences between mean shifts were 0.32 V off, where 0.25 was allowed and predicting no change gives 0.44. That supports a large change's direction, and not its size. The other quantities are unchecked. No measured shift was compared for Li.", "limits": "There is no silicon channel, gate metal or fixed charge, and the layer was put at the interface by hand. The potentials have no explicit long-range electrostatics. PET-MAD's energies favour large dipoles more than r²SCAN's do, so it probably exaggerates differences between layers. The slab's free faces can set its gap. The melt's height is fixed by an assumed volume for each oxide, which the added thickness mostly repeats.", "note": "This is one small glass. Its step scatters from glass to glass by 0.6 to 1.2 V, depending on the layer, so only the mean of many is a prediction. A state's shares are as the DFT code divides it among the atoms, and another division would give other shares.", "zero_of_the_shifts": "The blank only adds HfO₂ to HfO₂, which should shift nothing, yet its vacuum step lies 0.26 ± 0.05 V from that of the stack with no layer, for an unknown cause. So the zero of these shifts is unsure by about that much, and those from the blank were mostly more negative than the measured ones.", "threshold_shift_of_all_cells_V": {"mean": -0.584, "standard_error": 0.069, "cells": 128, "mean_from_the_stack_with_no_layer": -0.319}, "r2SCAN": {"vacuum_step_hafnia_less_silica_eV": -1.077, "slab_gap_eV": 4.03, "highest_filled_state_shares": {"O": 0.93, "Si": 0.0, "Hf": 0.04, "Ta": 0.01, "Li": 0.02}, "lowest_empty_state_shares": {"O": 0.34, "Si": 0.0, "Hf": 0.19, "Ta": 0.46, "Li": 0.0}, "threshold_shift_V": -0.531, "largest_force_left_eV_per_angstrom": 0.109, "dopants": {"Li": {"effective_coordination_number": 3.31, "oxygen_bond_angstrom": 1.993, "share_of_its_oxygens_on_Si": 0.13, "share_of_its_oxygens_on_Hf": 0.87}, "Ta": {"effective_coordination_number": 5.51, "oxygen_bond_angstrom": 1.958, "share_of_its_oxygens_on_Si": 0.19, "share_of_its_oxygens_on_Hf": 0.76}}, "Si_O_Si_bridges": 45, "oxygens_on_one_Si": 6, "O_O_bonds": 0}, "structure_from_the_learned_potentials": {"cell_angstrom": [10.5, 10.5, 28.0], "elements": "O O O Si O Si O Si O O O Si Si O Si O Si O O Si O O O Si Si O O O Si Si O Si O Si O Si O Si O Si O O Si O Si O O O O Si O O O O O O O O O O Si O Si O Si O O O O O Si O Hf Hf O Hf O O O O O O Hf O Hf Hf O Hf O Hf O O O O O Hf Hf Hf O O Hf O Hf O O O O Hf Hf O O O Hf O O O Hf O O Hf O O O Hf O O O O O O Hf O Hf O O O Hf O O Hf O O Hf O O O Ta O O O Li Li O Ta Ta O Ta Li O O Li O O O", "tags": "11101001101000111110100100000011100101010110010010110101001111001000111022211212212212111122111211121212112121212212112221222121211121221212122111111111111111111111", "positions_angstrom": [[2.4, 5.89, 9.789], [4.282, 2.227, 11.812], [4.475, 0.668, 9.707], [3.048, 6.274, 8.349], [6.115, 6.332, 9.867], [3.704, 4.766, 5.884], [3.866, 1.414, 7.394], [4.734, 0.754, 11.286], [8.08, 9.078, 10.617], [5.513, 8.206, 5.269], [6.674, 5.312, 12.089], [8.765, 9.824, 6.202], [5.03, 0.634, 8.211], [2.208, 0.648, 5.445], [2.782, 9.061, 11.308], [6.192, 0.12, 11.611], [5.652, 7.467, 8.852], [9.598, 0.358, 11.828], [8.533, 1.624, 9.743], [8.962, 6.721, 6.393], [4.728, 6.348, 13.663], [8.94, 5.704, 7.672], [10.147, 10.12, 5.357], [2.578, 6.178, 11.398], [7.987, 1.631, 8.188], [7.657, 6.452, 5.422], [0.04, 3.918, 8.83], [5.44, 9.821, 7.319], [5.764, 9.775, 5.712], [8.961, 4.293, 8.469], [3.718, 10.212, 12.003], [6.578, 9.094, 11.119], [0.958, 1.299, 9.098], [3.611, 1.467, 5.794], [2.461, 5.691, 5.281], [6.202, 6.579, 13.059], [8.666, 0.412, 7.391], [9.172, 1.817, 11.234], [1.766, 6.825, 7.528], [1.083, 10.172, 9.038], [6.324, 6.992, 7.466], [7.938, 4.438, 9.776], [3.835, 3.55, 10.917], [6.371, 1.542, 8.261], [6.106, 6.777, 5.861], [7.275, 2.338, 17.43], [8.414, 3.063, 7.539], [5.112, 5.533, 5.458], [2.383, 9.571, 9.827], [1.471, 6.856, 5.918], [5.833, 8.832, 9.702], [10.414, 9.38, 9.832], [4.819, 0.511, 5.117], [1.356, 6.419, 12.422], [8.879, 8.308, 6.798], [5.269, 3.927, 10.207], [3.632, 4.993, 7.504], [3.628, 3.132, 5.471], [3.436, 7.591, 11.354], [0.067, 2.694, 11.108], [9.536, 9.363, 11.194], [6.267, 8.01, 12.263], [1.202, 9.896, 5.864], [1.726, 8.403, 5.384], [6.544, 4.933, 10.499], [1.096, 9.805, 7.468], [4.09, 7.516, 8.547], [7.354, 10.024, 5.385], [8.224, 2.517, 12.333], [2.507, 3.163, 10.018], [0.926, 2.812, 9.722], [10.402, 6.494, 5.651], [4.257, 9.347, 22.449], [9.514, 9.342, 22.461], [5.404, 0.594, 22.883], [8.654, 2.784, 14.243], [1.953, 4.054, 19.261], [0.478, 2.342, 21.064], [4.666, 4.232, 15.901], [5.729, 5.846, 21.064], [5.4, 4.097, 22.878], [7.126, 7.596, 19.239], [4.253, 5.843, 22.448], [8.26, 2.342, 20.878], [6.035, 0.641, 17.392], [1.595, 0.594, 21.346], [7.015, 4.372, 19.146], [0.323, 1.118, 15.579], [4.763, 1.681, 18.544], [3.17, 5.824, 18.769], [0.48, 9.344, 21.066], [8.255, 5.846, 20.877], [2.501, 2.626, 17.037], [9.613, 7.691, 18.3], [2.637, 4.07, 14.492], [1.59, 7.593, 21.342], [8.549, 5.767, 18.747], [3.508, 5.87, 15.142], [10.25, 2.241, 17.131], [2.964, 0.599, 22.822], [8.899, 2.211, 18.681], [0.157, 7.588, 22.876], [5.79, 7.837, 17.645], [5.399, 7.594, 22.88], [7.221, 9.363, 17.1], [5.083, 1.602, 15.801], [8.218, 0.594, 22.84], [8.486, 9.344, 18.81], [4.254, 2.343, 22.451], [8.803, 0.965, 15.102], [3.003, 5.84, 20.859], [1.603, 9.09, 17.164], [1.591, 4.092, 21.344], [3.008, 9.355, 20.861], [0.119, 2.55, 14.271], [5.735, 9.347, 21.069], [6.197, 4.085, 17.272], [7.533, 4.038, 15.489], [2.96, 4.095, 22.817], [9.512, 2.34, 22.461], [0.475, 5.841, 21.061], [4.31, 7.513, 18.985], [8.214, 7.595, 22.834], [6.845, 4.095, 21.36], [0.157, 4.091, 22.878], [2.081, 5.831, 17.075], [3.007, 2.342, 20.86], [9.597, 4.073, 19.025], [2.961, 7.596, 22.812], [4.39, 4.213, 18.496], [2.894, 9.219, 18.662], [1.616, 9.136, 12.415], [9.509, 5.84, 22.46], [1.763, 7.488, 19.18], [8.214, 4.093, 22.834], [8.264, 9.352, 20.878], [0.698, 7.325, 16.956], [0.161, 0.591, 22.881], [0.381, 9.693, 14.596], [6.849, 0.595, 21.363], [2.346, 1.223, 14.822], [5.734, 2.344, 21.07], [6.844, 7.595, 21.361], [9.486, 4.812, 14.084], [4.609, 6.851, 16.458], [2.262, 0.699, 19.139], [0.602, 8.023, 13.705], [3.385, 4.809, 11.836], [9.744, 5.564, 16.912], [9.691, 0.358, 18.839], [8.799, 9.532, 14.934], [2.276, 0.095, 13.414], [1.881, 7.218, 14.933], [8.558, 5.759, 15.354], [3.478, 2.612, 15.443], [7.155, 5.996, 17.115], [3.137, 2.468, 18.849], [0.878, 4.209, 13.627], [9.69, 8.254, 12.37], [7.076, 0.447, 19.215], [0.493, 4.031, 17.663], [9.783, 7.447, 15.184], [7.257, 6.715, 14.295], [4.636, 9.613, 17.62]]}, "structure_after_r2SCAN": {"cell_angstrom": [10.5, 10.5, 28.0], "elements": "O O O Si O Si O Si O O O Si Si O Si O Si O O Si O O O Si Si O O O Si Si O Si O Si O Si O Si O Si O O Si O Si O O O O Si O O O O O O O O O O Si O Si O Si O O O O O Si O Hf Hf O Hf O O O O O O Hf O Hf Hf O Hf O Hf O O O O O Hf Hf Hf O O Hf O Hf O O O O Hf Hf O O O Hf O O O Hf O O Hf O O O Hf O O O O O O Hf O Hf O O O Hf O O Hf O O Hf O O O Ta O O O Li Li O Ta Ta O Ta Li O O Li O O O", "tags": "11101001101000111110100100000011100101010110010010110101001111001000111022211212212212111122111211121212112121212212112221222121211121221212122111111111111111111111", "positions_angstrom": [[2.421, 5.816, 9.758], [4.323, 2.153, 11.862], [4.508, 0.673, 9.717], [3.048, 6.274, 8.349], [6.031, 6.235, 9.834], [3.704, 4.766, 5.884], [3.866, 1.414, 7.394], [4.816, 0.7, 11.291], [8.153, 9.004, 10.56], [5.513, 8.206, 5.269], [6.704, 5.27, 12.048], [8.765, 9.824, 6.202], [5.03, 0.634, 8.211], [2.208, 0.648, 5.445], [2.897, 8.998, 11.223], [6.302, 0.102, 11.563], [5.648, 7.426, 8.859], [9.649, 0.301, 11.766], [8.547, 1.598, 9.724], [8.962, 6.721, 6.393], [4.944, 6.36, 13.776], [8.94, 5.704, 7.672], [10.147, 10.12, 5.357], [2.69, 6.12, 11.33], [7.987, 1.631, 8.188], [7.657, 6.452, 5.422], [0.04, 3.918, 8.83], [5.44, 9.821, 7.319], [5.764, 9.775, 5.712], [8.961, 4.293, 8.469], [3.883, 10.065, 11.972], [6.664, 9.063, 11.088], [1.001, 1.294, 9.093], [3.611, 1.467, 5.794], [2.461, 5.691, 5.281], [6.361, 6.552, 13.029], [8.666, 0.412, 7.391], [9.196, 1.76, 11.208], [1.766, 6.825, 7.528], [1.144, 10.168, 9.032], [6.324, 6.992, 7.466], [7.953, 4.426, 9.769], [3.893, 3.47, 10.931], [6.371, 1.542, 8.261], [6.106, 6.777, 5.861], [7.381, 2.201, 17.021], [8.414, 3.063, 7.539], [5.112, 5.533, 5.458], [2.477, 9.567, 9.77], [1.471, 6.856, 5.918], [5.876, 8.785, 9.699], [10.506, 9.329, 9.807], [4.819, 0.511, 5.117], [1.423, 6.324, 12.29], [8.879, 8.308, 6.798], [5.326, 3.794, 10.201], [3.632, 4.993, 7.504], [3.628, 3.132, 5.471], [3.55, 7.517, 11.273], [0.058, 2.681, 11.083], [9.608, 9.305, 11.149], [6.353, 7.985, 12.237], [1.202, 9.896, 5.864], [1.726, 8.403, 5.384], [6.548, 4.869, 10.477], [1.096, 9.805, 7.468], [4.09, 7.516, 8.547], [7.354, 10.024, 5.385], [8.215, 2.414, 12.304], [2.519, 3.133, 10.082], [0.936, 2.806, 9.72], [10.402, 6.494, 5.651], [4.68, 9.162, 22.081], [9.937, 9.157, 22.093], [5.826, 0.408, 22.515], [8.789, 2.562, 14.182], [2.351, 3.856, 18.895], [0.9, 2.156, 20.697], [4.941, 3.801, 15.478], [6.152, 5.66, 20.696], [5.823, 3.911, 22.51], [7.496, 7.453, 18.9], [4.676, 5.658, 22.081], [8.682, 2.157, 20.51], [6.349, 0.409, 16.942], [2.018, 0.408, 20.979], [7.403, 4.208, 18.756], [0.48, 0.903, 15.278], [4.992, 1.171, 18.182], [3.675, 5.593, 18.414], [0.903, 9.158, 20.698], [8.678, 5.66, 20.51], [2.786, 2.283, 16.705], [10.018, 7.533, 18.066], [2.778, 3.847, 14.287], [2.012, 7.407, 20.975], [8.991, 5.571, 18.425], [3.679, 5.484, 15.032], [10.289, 2.31, 16.594], [3.386, 0.413, 22.454], [9.088, 2.074, 18.222], [0.58, 7.403, 22.508], [6.188, 7.553, 17.376], [5.822, 7.409, 22.512], [7.6, 9.121, 16.729], [5.246, 1.139, 15.346], [8.641, 0.409, 22.472], [8.866, 9.208, 18.418], [4.677, 2.158, 22.083], [8.924, 0.682, 14.916], [3.425, 5.655, 20.492], [2.084, 8.905, 16.841], [2.014, 3.906, 20.976], [3.431, 9.169, 20.493], [0.212, 2.226, 13.895], [6.158, 9.161, 20.702], [6.441, 4.098, 16.908], [7.722, 3.993, 15.232], [3.383, 3.91, 22.449], [9.934, 2.154, 22.093], [0.898, 5.656, 20.693], [4.726, 7.379, 18.745], [8.637, 7.409, 22.466], [7.268, 3.909, 20.992], [0.579, 3.905, 22.511], [2.461, 5.558, 16.801], [3.43, 2.156, 20.492], [9.95, 3.856, 18.704], [3.383, 7.41, 22.444], [4.76, 3.798, 18.22], [3.36, 9.066, 18.312], [1.736, 9.016, 12.32], [9.932, 5.655, 22.092], [2.197, 7.268, 18.771], [8.636, 3.908, 22.466], [8.686, 9.166, 20.511], [1.139, 7.156, 16.795], [0.584, 0.406, 22.513], [0.68, 9.474, 14.534], [7.272, 0.41, 20.996], [2.465, 1.023, 14.452], [6.157, 2.159, 20.702], [7.267, 7.41, 20.993], [9.743, 4.6, 13.883], [5.038, 5.967, 16.694], [2.531, 0.47, 18.846], [0.75, 7.828, 13.557], [3.537, 4.797, 11.806], [10.163, 5.412, 16.617], [10.018, 0.243, 18.145], [8.782, 9.216, 14.968], [2.666, -0.536, 13.675], [2.1, 6.985, 14.768], [8.886, 5.642, 15.114], [3.712, 2.268, 15.076], [7.617, 5.925, 16.824], [3.492, 2.216, 18.502], [1.002, 3.877, 13.384], [9.795, 8.187, 12.301], [7.483, 0.299, 18.814], [0.819, 3.84, 17.309], [9.961, 7.339, 14.99], [7.532, 6.67, 14.146], [5.024, 9.249, 17.102]]}, "run_times": ["melt and quench of 2 cells with the learned potential PET-MAD, 64 runs (164 atoms): 1,994 to 6,087 s each on 4 vCPUs (AMD EPYC, Intel Xeon).", "r²SCAN relaxation, 128 runs (164 atoms): 133 to 857 s each on 16 vCPUs (AMD EPYC, Intel Xeon).", "HSE06 single point, 4 runs (164 atoms): 592 to 781 s each on 16 vCPUs (AMD EPYC, Intel Xeon)."]}